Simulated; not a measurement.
{"formula": "CrTiF6", "space_group": "C2/m", "property": "Bader charges", "method": {"name": "r²SCAN+U (U = 1 eV on Cr and 1.4 eV on Ti), with Bader's analysis of the density", "program": "our DFT code", "known_error": "In our tests on over 100 crystals, our DFT code's and VASP's mean charges of an element differed by 0.01 e in the median, and by about 0.3 e at most, in perchlorates, where our DFT code's match a calculation with all the electrons."}, "notes": ["A Bader charge is not an oxidation state: in a salt it's usually smaller, and in an alloy it also counts how the atoms share the space.", "Our own script averages the atoms' charges, and gives any maximum of the density on a bond between two like atoms of a non-metal or metalloid to those atoms.", "The remaining notes are on the crystal's structure and ground state.", "In our tests on five chlorides and bromides, the gap in r²SCAN with a U was up to 1.5 eV too narrow. We have tested no fluoride, whose gap may be several eV too narrow.", "r²SCAN+U can choose the wrong magnetic order, or give one to a crystal that really has none."], "caution": "The crystal's structure or ground state is in some doubt; see the notes after the results.", "structure": {"cell": {"a": 9.042, "b": 5.544, "c": 5.129, "beta": 125}, "sites": [["Cr", "2a", 0, 0, 0], ["Ti", "2d", 0, 0.5, 0.5], ["F", "4i", 0.2446, 0, 0.3665], ["F", "8j", 0.0582, 0.2441, 0.8089]], "relaxed_in": "r²SCAN+U (U = 1 eV on Cr and 1.4 eV on Ti)", "starting_structure": "a calculated one from the Alexandria database"}, "values": {"mean_charges_e": {"Cr": 2.1, "Ti": 2.26, "F": -0.73}, "mean_basin_volumes_Å3": {"Cr": 7.5, "Ti": 8.0, "F": 14.7}}, "ground_state": {"method": "r²SCAN+U", "program": "our DFT code", "energy_above_hull_meV_per_atom": 3, "magnetic_order": "ferromagnetic", "kind_of_order_is_decided_in_this_method": false}, "notes_on_the_results": {"notes": ["The remaining notes are on the crystal's structure and ground state.", "Started from a learned potential's guess instead, DFT relaxes the crystal into another form, with space group P-1 and 12.51 Å³ per atom, which is 5 meV per atom lower, and which the energy above the hull doesn't count."]}, "run_times": {"this_property": ["Our DFT code, r²SCAN+U single point with Bader charges (8 atoms, 384 k-points, spin-polarised): 16 s on 16 vCPUs (AMD EPYC)."]}}